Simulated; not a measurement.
{"formula": "CsRbMnF6", "space_group": "F-43m", "property": "refractive index and optical absorption", "method": {"name": "r²SCAN+U by independent particles, moved to HSE06's gap, without excitons, local fields, phonons or spin–orbit coupling", "program": "dft", "known_error": "We have no test on magnets, and in our tests on 54 other crystals with direct gaps over 1.2 eV, it missed the refractive index measured below the gap by 3% on average."}, "notes": ["In a magnet one shift for all transitions is crude, and those within an ion's own shell, which colour many such crystals, are missing.", "The onsets share the error of HSE06's gap. In our tests on 44 magnetic insulators of 3d metals, HSE06 missed the measured gap, mostly an edge of absorption, by 0.7 eV on average, and was usually too wide.", "The remaining notes are on the crystal's structure and ground state.", "In our tests on five chlorides and bromides, the gap in r²SCAN with a U was up to 1.5 eV too narrow. We have tested no fluoride, whose gap may be several eV too narrow.", "r²SCAN+U can choose the wrong magnetic order, or give one to a crystal that really has none."], "caution": "The crystal's structure or ground state is in some doubt; see the notes after the results.", "values": {"refractive_index_at_long_wavelengths": 1.52, "electronic_permittivity": 2.31, "refractive_index_at_589_nm": 1.53, "abbe_number": 48, "onset_of_direct_absorption_at_1_per_μm_eV": 6.31, "onset_above_band_gap_eV": 0.73, "onset_of_direct_absorption_at_10_per_μm_eV": 6.58, "direct_absorption_at_589_nm_per_μm": 0, "efficiency_of_an_ideal_solar_cell_0.5_μm_thick_by_direct_absorption_percent": 0.0}, "structure": {"cell": {"a": 8.745}, "sites": [["Cs", "4a", 0, 0, 0], ["Rb", "4b", 0.5, 0.5, 0.5], ["Mn", "4c", 0.25, 0.25, 0.25], ["F", "24g", 0.0425, 0.25, 0.25]], "relaxed_in": "r²SCAN+U (U = 1.7 eV on Mn)", "starting_structure": "a calculated one from the Materials Project"}, "ground_state": {"method": "r²SCAN+U", "program": "dft", "energy_above_hull_meV_per_atom": 7, "magnetic_order": "ferromagnetic", "kind_of_order_is_decided_in_this_method": false}, "notes_on_the_results": {"notes": ["Every transition is moved up by 1.62 eV, which makes the least direct gap 5.74 eV, as in HSE06. The band gap in HSE06 is 5.58 eV, and without phonons nothing is absorbed between the two.", "The transition across r²SCAN+U's least direct gap, at X, is forbidden or nearly so: its Kane energy 2|p|²/m is under 0.01 eV. The first transition at that point whose mean Kane energy is 1 eV or more lies 1.10 eV higher.", "Direct absorption that is under 1 per μm, but can still matter in a thick piece, begins at the least direct gap of 5.74 eV.", "Up to 13 eV, the mean ε₂, smoothed by 0.1 eV, has 5 peaks, of which the lowest in energy and the most prominent are 2.8 at 6.7 eV, 2.9 at 7.4 eV, 4.8 at 8.1 eV and 2.3 at 9.7 eV.", "The remaining notes are on the crystal's structure and ground state.", "The magnetic order is undecided, since the lowest states are too close to rank with confidence.", "The gap depends on the order: in r²SCAN+U and on the same k-points, another state, with opposed spins and no net moment, has a gap that is 0.11 eV wider."]}, "run_times": {"this_property": ["HSE06 single point with band energies (9 atoms, 3×3×3 k-mesh, bands at 3 k-points, spin-polarised): 28 s on 16 vCPUs (Intel Xeon).", "r²SCAN+U single point with independent-particle optics (9 atoms, 6×6×6 k-mesh, 78 bands, k·p interpolation between the k-points, spin-polarised): 73 s on 4 vCPUs (Intel Xeon).", "r²SCAN+U single point with independent-particle optics (9 atoms, 6×6×6 k-mesh, 1 k-point for the optics, 24 empty bands, spin-polarised): 37 s on 4 vCPUs (Intel Xeon).", "Together these used 15 vCPU-minutes."]}}